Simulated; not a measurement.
{"formula": "Ca2InGe", "space_group": "Amm2", "property": "optical response and colour of a metal", "method": {"name": "r²SCAN", "program": "dft", "known_error": "In our tests on 21 metals, its reflectance near 633 nm missed the measured one by 4 percentage points in the median, but by 19 to 28 in copper, TiN and AuAl₂, and in an earlier test by 38 in VN."}, "notes": ["The spectrum is that of independent particles, without local fields or spin–orbit coupling. The free electrons' damping isn't calculated, but taken as 0.1 eV. The transitions between bands are smeared by 0.1 eV, and their lifetimes, which would smooth peaks and dips, are left out.", "A reflectance is a flat surface's at normal incidence, and the colour is that of its mirror reflection in daylight. They and ε are means over polarisations. The film is free-standing and has that mean ε, and the sunlight is AM1.5G. The sphere is far smaller than the wavelength, and a value for a range is a mean over photon energy. The dip is the lowest clear local minimum from 390 to 750 nm, and its place is only rough.", "The lowest plasmon is taken as the first energy at which ε₁ rises through zero with an ε₂ under 2, or under 5 if that zero is sharp. The strongest peak of energy loss can lie far higher. Over 8 eV ε₁ often grazes zero, so the plasmon can be many eV wide, and another zero could have counted. Its energy hasn't been tested against measurement."], "values": {"unscreened_plasma_energy_of_free_electrons_eV": 2.6, "least_unscreened_plasma_energy_over_polarisations_eV": 1.17, "polarisation_of_plasmon_and_onset": "along b", "lowest_plasmon_eV": 11.85, "interband_onset_eV": 0.41, "reflectance_percent": {"450 nm": 46, "550 nm": 44, "633 nm": 50, "650 nm": 49}, "permittivity_at_633_nm": {"ε1": 7.4, "ε2": 22}, "dip_in_reflectance": {"wavelength_nm": 530, "reflectance_percent": 42}, "interband_ε2": {"0.5 eV": 1.7, "0.75 eV": 3.9, "1 eV": 8.8, "1.25 eV": 8.1, "1.5 eV": 14, "2 eV": 22, "3 eV": 13, "5 eV": 5.6}, "colour_CIELAB": {"L*": 73, "a*": 5, "b*": 0, "C*": 5}, "sunlight_absorbed_by_an_opaque_piece_percent": 54, "daylight_through_a_10_nm_film_percent": 27, "width_of_hyperbolic_range_eV": 0.55, "absorption_of_a_small_sphere_in_water_um2_per_um3": {"400 to 700 nm": 15, "700 to 1350 nm": 5.4}, "mean_interband_ε2_from_800_to_2500_nm": 7.5}, "structure": {"cell": {"a": 4.319, "b": 4.548, "c": 11.336}, "sites": [["Ca", "2a", 0, 0, 0], ["Ca", "2b", 0.5, 0, 0.2796], ["In", "2a", 0, 0, 0.709], ["Ge", "2b", 0.5, 0, 0.5581]], "relaxed_in": "r²SCAN", "starting_structure": "a calculated one from the Open Quantum Materials Database"}, "ground_state": {"method": "r²SCAN", "program": "dft", "energy_above_hull_meV_per_atom": 18, "magnetic_order": "none"}, "notes_on_the_results": {"notes": ["The free electrons' plasma energy is 2.60 eV (1.5 along a, 4.1 along b and 1.2 along c). The plasmon is given for light polarised along b, where the crystal conducts best. That polarisation's ε₁ first rises through zero at 1.19 eV, but with an ε₂ of 6.7 that is too damped to count as a plasmon. The lowest zero that is sharp, or has little loss, is the plasmon at 11.85 eV.", "Up to 8 eV, the mean ε₂ of the transitions between bands has a local peak of 22 at 1.9 eV. For light polarised along b, the ε₂ of the transitions between bands first reaches 1 at 0.41 eV. A clear window, in which it stays under 1 just above the plasmon, is looked for only where the plasmon lies under 5 eV.", "At 633 nm, by axis, ε is 6.3 + 35i along a, 1.0 + 9.8i along b and 15 + 22i along c. Depending on the polarisation, it reflects 60% along a, 40% along b and 50% along c, a contrast of 20 points.", "The absorption of a small sphere of it in water has no strong, clear peak between 0.5 and 5 eV, but rises to 78 μm² per μm³ by 5 eV. The sphere's plasmon needs ε₁ near −3.5 and a small ε₂.", "From 0.31 eV to 0.86 eV the crystal is hyperbolic: ε₁ is negative for one polarisation and positive for another, and in both larger in size than ε₂. The loss matters least at 0.48 eV, where ε is 16 + 2.3i along a, −55 + 16i along b and 13 + 4.4i along c. Its lower end is set by the positive ε₁, and just beyond it ε is 5.6 + 5.9i along c. Its upper end is set by the negative ε₁, and just beyond it ε is −7.6 + 7.9i along b."]}, "run_times": {"this_property": ["r²SCAN single point with independent-particle optics (4 atoms, 576 k-points, 288-point k-mesh for the optics, 65 bands, k·p interpolation between the k-points): 53 s on 4 vCPUs (AMD EPYC)."]}}